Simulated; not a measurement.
{"formula": "Nb5Rh4Au", "space_group": "P4/mmm", "property": "Mössbauer parameters", "of": {"nucleus": "197Au"}, "method": {"name": "r²SCAN", "program": "dft", "known_error": "Those of linear gold(I) were 11 to 38% too small, and those of square-planar gold(III) up to 1.9 mm/s off, most of all where the measured one is near zero."}, "notes": ["Spin–orbit coupling is left out, which can move the gradients at and beside Au. In our tests it moved some heavy elements' by next to nothing, and Bi's in Bi₂Se₃ by over half.", "The line was fitted to shifts from −1.47 to +2.45 mm/s, so one outside that range may be further off."], "structure": {"cell": {"a": 2.844, "c": 19.733}, "sites": [["Nb", "1a", 0, 0, 0], ["Nb", "2g", 0, 0, 0.1955], ["Nb", "2g", 0, 0, 0.3899], ["Rh", "2h", 0.5, 0.5, 0.0972], ["Rh", "2h", 0.5, 0.5, 0.2935], ["Au", "1d", 0.5, 0.5, 0.5]], "relaxed_in": "r²SCAN", "starting_structure": "a calculated one from the Alexandria database"}, "values": {"sites": {"Au": {"isomer_shift_mm_per_s": null, "quadrupole_splitting_mm_per_s": -2.13, "Vzz_1e21_V_per_m2": -20.1, "asymmetry": 0, "Vzz_axis": "along c"}}}, "ground_state": {"method": "r²SCAN", "program": "dft", "energy_above_hull_meV_per_atom": 7, "magnetic_order": "none"}, "notes_on_the_results": {"notes": ["The parameters are for atoms at rest. Velocities are for the γ ray of 77.3 keV. The splitting has the sign of eQVzz, for the ground level's tabulated quadrupole moment Q of +547 mb (Stone, IAEA, INDC(NDS)-0833, 2021).", "At Au the isomer shift comes out as +3.73 mm/s.", "By Löwdin's projections in the DFT code, Au's d orbitals hold 9.55 electrons, and dxy + dx²−y² − (dxz + dyz)/2 − dz² is +0.05, with z along the axis of Vzz. These counts move charge from anions to cations, so they compare only between sites with like neighbours, and to about 0.03 electron. A positive imbalance makes Vzz more positive, but uneven p orbitals, which aren't counted, often outweigh it.", "The isomer shift is against a source in Pt, from the density at the nucleus by a straight line that is fitted to the measured shifts of 12 sites. It misses those by nearly a fifth of their range, so the shift isn't given as a value."]}, "run_times": {"this_property": ["r²SCAN single point with electric field gradients (10 atoms, 2,400 k-points): 2.3 min on 4 vCPUs (Intel Xeon).", "r²SCAN single point with electric field gradients on a coarser k-mesh as a check (10 atoms, 1,156 k-points): 40 s on 4 vCPUs (Intel Xeon).", "r²SCAN single point (10 atoms, 576 k-points): 28 s on 4 vCPUs (AMD EPYC).", "Together these used 14 vCPU-minutes."]}}